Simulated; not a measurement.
{"series": "Responses to fields and strains: ZrO2 with n Te on cation sites, in a cell of 32 formula units, stress-free", "what_changes": "the number n", "about": "These values are gathered from the members' own records, and the series may have further members that aren't given here. A pair of members is compared in the methods that have both. The methods disagree on it if two put it in opposite orders, each by more than any stated margin, and it's otherwise too close to tell if one is within that margin. Signs are counted likewise. A percentage is null where the mean size is within the margin. Agreement between methods doesn't show that they're right.", "quantities": [{"quantity": "the polar phase's mean static permittivity", "methods_and_checks": ["DFT, for one domain at 0 K, from structures that the learned potential PET-MAD proposed. Each functional has its own relaxations. Against measurements, the static permittivity of stress-free cells in r²SCAN+rVV10 had errors of −31 to +145% (8 values) in HfO2 and its alloys and −11 to +27% (6 values) in ZrO2 and its alloys."], "members": [{"member": "n = 0 (Zr32O64)", "r²SCAN+rVV10": 25.0, "r²SCAN": 25.8, "PBEsol": 26.4, "LDA": 24.5, "HSE06": 24.8}, {"member": "n = 1 (Zr31TeO64)", "r²SCAN+rVV10": 25.6, "r²SCAN": 26.4, "PBEsol": 27.1, "LDA": 25.3, "HSE06": 25.2}, {"member": "n = 2 (Zr30Te2O64)", "r²SCAN+rVV10": 25.7, "r²SCAN": 26.5, "PBEsol": 27.4, "LDA": 25.6, "HSE06": 25.2}, {"member": "n = 4 (Zr28Te4O64)", "r²SCAN+rVV10": 29.4, "r²SCAN": 30.3, "PBEsol": 30.3, "LDA": 28.1, "HSE06": 28.8}], "agreement": {"margin": 0.3, "all methods": {"on_each_member's_sign": {"agree": 4, "disagree": 0}, "on_each_pair's_order": {"agree": 5, "disagree": 0, "too_close_to_tell": 1}}, "r²SCAN against r²SCAN+rVV10": {"on_each_member's_sign": {"agree": 4, "disagree": 0}, "on_each_pair's_order": {"agree": 5, "disagree": 0, "too_close_to_tell": 1}, "mean_difference": 0.825, "mean_absolute_difference_as_percent_of_the_mean_size": 3.1, "mean_absolute_difference_in_changes_between_members_as_percent_of_their_mean_size": 2.3}, "PBEsol against r²SCAN+rVV10": {"on_each_member's_sign": {"agree": 4, "disagree": 0}, "on_each_pair's_order": {"agree": 5, "disagree": 0, "too_close_to_tell": 1}, "mean_difference": 1.38, "mean_absolute_difference_as_percent_of_the_mean_size": 5.2, "mean_absolute_difference_in_changes_between_members_as_percent_of_their_mean_size": 18.8}, "LDA against r²SCAN+rVV10": {"on_each_member's_sign": {"agree": 4, "disagree": 0}, "on_each_pair's_order": {"agree": 5, "disagree": 0, "too_close_to_tell": 1}, "mean_difference": -0.55, "mean_absolute_difference_as_percent_of_the_mean_size": 2.1, "mean_absolute_difference_in_changes_between_members_as_percent_of_their_mean_size": 28.6}, "HSE06 against r²SCAN+rVV10": {"on_each_member's_sign": {"agree": 4, "disagree": 0}, "on_each_pair's_order": {"agree": 5, "disagree": 0, "too_close_to_tell": 1}, "mean_difference": -0.425, "mean_absolute_difference_as_percent_of_the_mean_size": 1.6, "mean_absolute_difference_in_changes_between_members_as_percent_of_their_mean_size": 9.8}}}, {"quantity": "the polar phase's e33, in C/m²", "methods_and_checks": ["DFT, for one domain at 0 K, from structures that the learned potential PET-MAD proposed. Each functional has its own relaxations. Signs are for an axis along the polarisation, as counted from the fluorite structure. This quantity wasn't checked against measurements in HfO2 or ZrO2."], "members": [{"member": "n = 0 (Zr32O64)", "r²SCAN+rVV10": -1.66, "r²SCAN": -1.48, "PBEsol": -1.56, "LDA": -1.78, "HSE06": -1.41}, {"member": "n = 1 (Zr31TeO64)", "r²SCAN+rVV10": -1.42, "r²SCAN": -1.26, "PBEsol": -1.38, "LDA": -1.59, "HSE06": -1.2}, {"member": "n = 2 (Zr30Te2O64)", "r²SCAN+rVV10": -1.17, "r²SCAN": -1.02, "PBEsol": -1.17, "LDA": -1.38, "HSE06": -0.99}, {"member": "n = 4 (Zr28Te4O64)", "r²SCAN+rVV10": -0.86, "r²SCAN": -0.71, "PBEsol": -0.88, "LDA": -1.1, "HSE06": -0.69}], "agreement": {"margin": 0.015, "all methods": {"on_each_member's_sign": {"agree": 4, "disagree": 0}, "on_each_pair's_order": {"agree": 6, "disagree": 0}}, "r²SCAN against r²SCAN+rVV10": {"on_each_member's_sign": {"agree": 4, "disagree": 0}, "on_each_pair's_order": {"agree": 6, "disagree": 0}, "mean_difference": 0.16, "mean_absolute_difference_as_percent_of_the_mean_size": 12.5, "mean_absolute_difference_in_changes_between_members_as_percent_of_their_mean_size": 3.8}, "PBEsol against r²SCAN+rVV10": {"on_each_member's_sign": {"agree": 4, "disagree": 0}, "on_each_pair's_order": {"agree": 6, "disagree": 0}, "mean_difference": 0.03, "mean_absolute_difference_as_percent_of_the_mean_size": 3.1, "mean_absolute_difference_in_changes_between_members_as_percent_of_their_mean_size": 15.1}, "LDA against r²SCAN+rVV10": {"on_each_member's_sign": {"agree": 4, "disagree": 0}, "on_each_pair's_order": {"agree": 6, "disagree": 0}, "mean_difference": -0.185, "mean_absolute_difference_as_percent_of_the_mean_size": 14.5, "mean_absolute_difference_in_changes_between_members_as_percent_of_their_mean_size": 15.1}, "HSE06 against r²SCAN+rVV10": {"on_each_member's_sign": {"agree": 4, "disagree": 0}, "on_each_pair's_order": {"agree": 6, "disagree": 0}, "mean_difference": 0.205, "mean_absolute_difference_as_percent_of_the_mean_size": 16.0, "mean_absolute_difference_in_changes_between_members_as_percent_of_their_mean_size": 10.6}}}, {"quantity": "the polar phase's d33 with its plane clamped, in pm/V", "methods_and_checks": ["DFT, for one domain at 0 K, from structures that the learned potential PET-MAD proposed. Each functional has its own relaxations. Signs are for an axis along the polarisation, as counted from the fluorite structure. This quantity wasn't checked against measurements in HfO2 or ZrO2."], "members": [{"member": "n = 0 (Zr32O64)", "r²SCAN+rVV10": -4.43, "r²SCAN": -3.9, "PBEsol": -4.29, "LDA": -4.76, "HSE06": -3.56}, {"member": "n = 1 (Zr31TeO64)", "r²SCAN+rVV10": -3.9, "r²SCAN": -3.41, "PBEsol": -3.87, "LDA": -4.33, "HSE06": -3.13}, {"member": "n = 2 (Zr30Te2O64)", "r²SCAN+rVV10": -3.27, "r²SCAN": -2.84, "PBEsol": -3.36, "LDA": -3.82, "HSE06": -2.66}, {"member": "n = 4 (Zr28Te4O64)", "r²SCAN+rVV10": -2.55, "r²SCAN": -2.13, "PBEsol": -2.65, "LDA": -3.19, "HSE06": -1.99}], "agreement": {"margin": 0.05, "all methods": {"on_each_member's_sign": {"agree": 4, "disagree": 0}, "on_each_pair's_order": {"agree": 6, "disagree": 0}}, "r²SCAN against r²SCAN+rVV10": {"on_each_member's_sign": {"agree": 4, "disagree": 0}, "on_each_pair's_order": {"agree": 6, "disagree": 0}, "mean_difference": 0.467, "mean_absolute_difference_as_percent_of_the_mean_size": 13.2, "mean_absolute_difference_in_changes_between_members_as_percent_of_their_mean_size": 6.2}, "PBEsol against r²SCAN+rVV10": {"on_each_member's_sign": {"agree": 4, "disagree": 0}, "on_each_pair's_order": {"agree": 6, "disagree": 0}, "mean_difference": -0.005, "mean_absolute_difference_as_percent_of_the_mean_size": 2.5, "mean_absolute_difference_in_changes_between_members_as_percent_of_their_mean_size": 13.4}, "LDA against r²SCAN+rVV10": {"on_each_member's_sign": {"agree": 4, "disagree": 0}, "on_each_pair's_order": {"agree": 6, "disagree": 0}, "mean_difference": -0.488, "mean_absolute_difference_as_percent_of_the_mean_size": 13.8, "mean_absolute_difference_in_changes_between_members_as_percent_of_their_mean_size": 16.7}, "HSE06 against r²SCAN+rVV10": {"on_each_member's_sign": {"agree": 4, "disagree": 0}, "on_each_pair's_order": {"agree": 6, "disagree": 0}, "mean_difference": 0.702, "mean_absolute_difference_as_percent_of_the_mean_size": 19.9, "mean_absolute_difference_in_changes_between_members_as_percent_of_their_mean_size": 17.4}}}, {"quantity": "the tetragonal phase's mean static permittivity", "methods_and_checks": ["DFT, for one domain at 0 K, from structures that the learned potential PET-MAD proposed. Each functional has its own relaxations. Against measurements, the static permittivity of stress-free cells in r²SCAN+rVV10 had errors of −31 to +145% (8 values) in HfO2 and its alloys and −11 to +27% (6 values) in ZrO2 and its alloys."], "members": [{"member": "n = 0 (Zr32O64)", "r²SCAN": 56.8, "PBEsol": 51.5, "LDA": 40.2, "HSE06": 52.3}, {"member": "n = 1 (Zr31TeO64)", "r²SCAN+rVV10": 50.0, "r²SCAN": 58.3, "PBEsol": 53.3, "LDA": 49.0, "HSE06": 55.1}, {"member": "n = 2 (Zr30Te2O64)", "note": "In HSE06 the tetragonal cell has distorted with the cell's own period, and only 50% of the Hf and Zr that could have eight bonds keep them. That can halve its permittivity. The other methods are in a less distorted form.", "r²SCAN+rVV10": 55.2, "r²SCAN": 63.7, "PBEsol": 55.7, "LDA": 46.0, "HSE06": 49.1}, {"member": "n = 4 (Zr28Te4O64)", "note": "In r²SCAN+rVV10, r²SCAN, LDA and HSE06 the tetragonal cell has distorted with the cell's own period, and only 29 to 79% of the Hf and Zr that could have eight bonds keep them. That can halve its permittivity. In r²SCAN+rVV10 the tetragonal cell would deform if it were wholly free, so its permittivity is only that of a held cell. The other methods weren't tested for that. The tetragonal phase's atoms moved further after its cell was relaxed, which leaves a stress of 1.0 GPa in LDA.", "PBEsol": 56.1, "LDA": 42.0, "HSE06": 48.3}]}, {"quantity": "the monoclinic phase's mean static permittivity", "methods_and_checks": ["DFT, for one domain at 0 K, from structures that the learned potential PET-MAD proposed. Each functional has its own relaxations. Against measurements, the static permittivity of stress-free cells in r²SCAN+rVV10 had errors of −31 to +145% (8 values) in HfO2 and its alloys and −11 to +27% (6 values) in ZrO2 and its alloys."], "members": [{"member": "n = 0 (Zr32O64)", "r²SCAN+rVV10": 19.8, "r²SCAN": 20.1, "PBEsol": 20.6, "LDA": 19.5, "HSE06": 19.2}, {"member": "n = 1 (Zr31TeO64)", "r²SCAN+rVV10": 20.3, "r²SCAN": 20.6, "PBEsol": 21.3, "LDA": 20.2, "HSE06": 19.7}, {"member": "n = 2 (Zr30Te2O64)", "r²SCAN+rVV10": 20.7, "r²SCAN": 21.0, "PBEsol": 21.9, "LDA": 20.7, "HSE06": 20.0}, {"member": "n = 4 (Zr28Te4O64)", "r²SCAN+rVV10": 23.8, "r²SCAN": 24.5, "PBEsol": 24.6, "LDA": 23.3, "HSE06": 24.9}], "agreement": {"margin": 0.2, "all methods": {"on_each_member's_sign": {"agree": 4, "disagree": 0}, "on_each_pair's_order": {"agree": 6, "disagree": 0}}, "r²SCAN against r²SCAN+rVV10": {"on_each_member's_sign": {"agree": 4, "disagree": 0}, "on_each_pair's_order": {"agree": 6, "disagree": 0}, "mean_difference": 0.4, "mean_absolute_difference_as_percent_of_the_mean_size": 1.9, "mean_absolute_difference_in_changes_between_members_as_percent_of_their_mean_size": 9.7}, "PBEsol against r²SCAN+rVV10": {"on_each_member's_sign": {"agree": 4, "disagree": 0}, "on_each_pair's_order": {"agree": 6, "disagree": 0}, "mean_difference": 0.95, "mean_absolute_difference_as_percent_of_the_mean_size": 4.5, "mean_absolute_difference_in_changes_between_members_as_percent_of_their_mean_size": 11.3}, "LDA against r²SCAN+rVV10": {"on_each_member's_sign": {"agree": 4, "disagree": 0}, "on_each_pair's_order": {"agree": 6, "disagree": 0}, "mean_difference": -0.225, "mean_absolute_difference_as_percent_of_the_mean_size": 1.1, "mean_absolute_difference_in_changes_between_members_as_percent_of_their_mean_size": 13.7}, "HSE06 against r²SCAN+rVV10": {"on_each_member's_sign": {"agree": 4, "disagree": 0}, "on_each_pair's_order": {"agree": 6, "disagree": 0}, "mean_difference": -0.2, "mean_absolute_difference_as_percent_of_the_mean_size": 3.5, "mean_absolute_difference_in_changes_between_members_as_percent_of_their_mean_size": 43.5}}}]}